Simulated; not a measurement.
{"formula": "BaSrO2", "space_group": "R-3m", "property": "self-trapping of a carrier as a small polaron", "of": {"carrier": "electron"}, "method": {"name": "r²SCAN supercell at one k-point, searched from several distortions in PBEsol, with the carrier's self-interaction avoided by taking its energy from an orbital of the distorted, neutral cell and its forces from a run with a twentieth of it", "program": "VASP 6.6.1, with our DFT code for the permittivities", "known_error": "In 34 cases in oxides and halides, of which only three were free holes, it agreed with measurement on whether a carrier traps itself."}, "notes": ["A starting distortion around a single atom was calculated for Ba and Sr, and for no other element.", "The remaining notes are on the crystal's structure and ground state.", "The gap in r²SCAN is typically 20 to 30% too narrow, by our tests."], "caution": "The crystal's structure or ground state is in some doubt; see the notes after the results.", "values": {"trapping_energy_eV": 0.0}, "structure": {"cell": {"a": 3.775, "c": 18.621}, "sites": [["Ba", "3a", 0, 0, 0], ["Sr", "3b", 0, 0, 0.5], ["O", "6c", 0, 0, 0.2448]], "relaxed_in": "r²SCAN", "starting_structure": "a calculated one from the Materials Project"}, "ground_state": {"method": "r²SCAN", "program": "our DFT code", "energy_above_hull_meV_per_atom": 23, "magnetic_order": "none"}, "notes_on_the_results": {"notes": ["The supercell has 48 atoms, and its images lie 10.0 Å apart. In that cell, at one mean-value k-point, away from Γ, VASP relaxed three starting distortions with PBEsol, in which none bound the electron, and then the likeliest of them with r²SCAN. In r²SCAN, at that k-point, the undistorted cell's lowest empty orbital is 72% on Ba, 18% on Sr and 10% on O, counting only what lies within spheres about the atoms, which would miss much of it if it is s-like.", "No self-trapped electron was found. From the likeliest starting structure it spread too far to count as localised in both functionals, even when the forces that it exerts on the atoms were artificially increased. So the trapping energy is given as 0. A large polaron, wider than the cell, isn't ruled out.", "The remaining notes are on the crystal's structure and ground state.", "Learned potentials relaxed some other structures of this formula and put them higher, and DFT didn't calculate them, so one may still be lower."]}, "run_times": {"this_property": ["Our DFT code, r²SCAN single point (4 atoms, 108 k-points): 3 s on 4 vCPUs (Intel Xeon 6975P-C).", "Our DFT code, r²SCAN DFPT Γ-point phonons, permittivity and Born charges with their ground state (4 atoms, 108 k-points, further k-points of its own for the field's response): 30 s on 4 vCPUs (Intel Xeon Platinum 8259CL)."]}}